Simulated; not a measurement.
{"material": "amorphous SiO₂/largely crystalline HfO₂ with an oxide layer of 75% V and 25% W", "family": "dipole layers between amorphous silica and largely crystalline hafnia", "design": {"dopant": "W", "codopant": "V", "share": 75}, "added_cations_1e14_per_cm2": {"V": 5.44, "W": 1.81}, "method": "Learned potentials made this structure. NEP89 quenched the two films, and PET-MAD relaxed them, and then, with every mass set to 25 u, melted the middle of the stack at 5000 K, held it at 3200 K for 4.5 ps, cooled it to 1400 K in 9 ps and then to 100 K, and relaxed it. r²SCAN at 500 eV (PAW, Γ point, dipole correction) then relaxed it for up to 12 steps, towards 0.12 eV/Å. Atoms tagged 0 stayed where the potentials put them, and those tagged 2 moved as one body. The undoped stacks' and crystalline oxides' values were calculated beforehand in the DFT code, with the same PAW files. A threshold shift is the vacuum step of a blank, which is the same stack with a layer of HfO₂, less this stack's.", "check_against_measurements": "This method missed its check: for six elements, differences between mean shifts were 0.32 V off, where 0.25 was allowed and predicting no change gives 0.44. That supports a large change's direction, and not its size. The other quantities are unchecked. No measured shift was compared for V. No measured shift was compared for W.", "limits": "There is no silicon channel, gate metal or fixed charge, and the layer was put at the interface by hand. The potentials have no explicit long-range electrostatics. PET-MAD's energies favour large dipoles more than r²SCAN's do, so it probably exaggerates differences between layers. The slab's free faces can set its gap. The melt's height is fixed by an assumed volume for each oxide, which the added thickness mostly repeats.", "note": "This is one small glass. Its step scatters from glass to glass by 0.6 to 1.2 V, depending on the layer, so only the mean of many is a prediction. A state's shares are as the DFT code divides it among the atoms, and another division would give other shares.", "zero_of_the_shifts": "The blank only adds HfO₂ to HfO₂, which should shift nothing, yet its vacuum step lies 0.26 ± 0.05 V from that of the stack with no layer, for an unknown cause. So the zero of these shifts is unsure by about that much, and those from the blank were mostly more negative than the measured ones. This layer's mean shift is negative from the blank and positive from the stack with no layer, so the calculation doesn't show which way it moves a threshold.", "threshold_shift_of_all_cells_V": {"mean": -0.19, "standard_error": 0.072, "cells": 119, "mean_from_the_stack_with_no_layer": 0.081}, "r2SCAN": {"vacuum_step_hafnia_less_silica_eV": -1.528, "slab_gap_eV": 2.187, "highest_filled_state_shares": {"O": 0.95, "Si": 0.0, "Hf": 0.05, "V": 0.0, "W": 0.0}, "lowest_empty_state_shares": {"O": 0.24, "Si": 0.0, "Hf": 0.03, "V": 0.73, "W": 0.0}, "threshold_shift_V": -0.4, "largest_force_left_eV_per_angstrom": 0.292, "dopants": {"V": {"effective_coordination_number": 4.0, "oxygen_bond_angstrom": 1.726, "share_of_its_oxygens_on_Si": 0.08, "share_of_its_oxygens_on_Hf": 0.67}, "W": {"effective_coordination_number": 4.11, "oxygen_bond_angstrom": 1.803, "share_of_its_oxygens_on_Si": 0.0, "share_of_its_oxygens_on_Hf": 0.38}}, "Si_O_Si_bridges": 47, "oxygens_on_one_Si": 2, "O_O_bonds": 0}, "structure_from_the_learned_potentials": {"cell_angstrom": [10.5, 10.5, 30.0], "elements": "O O O O Si O O Si Si Si O O Si O O O O Si Si O O O O O Si Si O Si O O O O O Si Si Si O Si Si Si Si O O O O O O Si O O O O O O O O O O Si Si Si O O Si O O Si O O O Si O O O O O Hf O O Hf O O O O Hf O O O O O O O Hf O Hf O Hf O O Hf O O Hf Hf Hf Hf O Hf Hf O O Hf O O Hf O O O O O O Hf Hf O Hf O O O O O Hf Hf Hf O O Hf O Hf O O Hf O O O O V O O O V O O O O O V O O O O O O O O W O O V V V O W O", "tags": "10110100000110001001000101100101011111111000110110010101111011101001000121111222212212211111221112221112111221121212212121112112121222221221122211111111111111111111111111111", "positions_angstrom": [[2.906, 7.25, 9.436], [8.428, 9.501, 7.256], [1.209, 2.474, 9.493], [1.014, 6.274, 12.813], [6.46, 1.243, 5.78], [7.29, 6.573, 11.587], [7.334, 5.438, 5.497], [0.918, 10.482, 6.294], [5.293, 10.36, 8.025], [8.407, 6.592, 5.955], [3.147, 2.494, 5.863], [9.427, 5.09, 11.579], [6.742, 7.917, 10.831], [2.041, 4.934, 5.833], [6.105, 4.55, 7.747], [6.341, 0.931, 7.372], [5.236, 10.404, 9.617], [0.314, 2.493, 8.107], [7.405, 8.448, 7.952], [1.949, 10.016, 9.832], [0.814, 1.424, 7.017], [8.409, 8.034, 5.125], [5.873, 8.886, 7.563], [4.551, 5.157, 9.981], [0.693, 5.272, 6.701], [5.359, 10.397, 11.24], [5.686, 1.42, 11.74], [3.574, 0.929, 5.908], [9.287, 2.164, 8.5], [5.357, 2.778, 9.528], [3.861, 0.274, 7.384], [3.892, 10.011, 11.784], [2.281, 0.068, 5.396], [0.611, 9.474, 9.094], [2.233, 7.353, 12.727], [0.527, 5.122, 11.769], [5.302, 7.575, 10.215], [1.368, 6.766, 9.363], [9.092, 1.266, 9.836], [7.86, 5.071, 11.943], [2.324, 10.108, 11.41], [7.872, 6.982, 7.447], [10.147, 10.115, 5.346], [5.003, 0.852, 5.11], [8.103, 1.756, 14.23], [0.331, 7.971, 9.618], [0.218, 3.897, 7.366], [6.438, 2.412, 10.685], [1.788, 1.096, 11.806], [9.927, 5.966, 5.93], [1.153, 6.205, 7.929], [6.456, 9.268, 11.721], [7.592, 0.254, 5.12], [1.706, 8.77, 12.119], [3.555, 4.084, 7.874], [7.529, 1.346, 10.115], [3.453, 6.667, 11.901], [7.092, 3.818, 11.196], [0.907, 2.272, 11.116], [6.264, 4.364, 6.115], [4.04, 6.627, 10.397], [9.818, 10.348, 9.533], [1.155, 5.537, 10.352], [4.898, 4.13, 8.787], [9.823, 1.896, 11.144], [6.743, 2.852, 5.665], [3.355, 4.049, 6.248], [1.103, 3.62, 11.995], [0.94, 9.397, 7.498], [4.732, 4.597, 5.56], [8.635, 9.6, 5.647], [7.636, 8.386, 9.561], [4.447, 9.487, 23.075], [3.265, 2.976, 19.213], [8.382, 7.686, 21.287], [3.008, 4.425, 21.295], [1.955, 7.779, 18.372], [7.216, 0.741, 24.834], [1.918, 9.485, 22.868], [0.676, 2.487, 24.457], [7.215, 7.743, 24.846], [5.818, 2.04, 19.431], [7.215, 4.236, 24.841], [4.772, 4.241, 24.883], [3.552, 9.468, 20.453], [4.772, 7.735, 24.886], [4.451, 2.489, 23.07], [3.324, 7.593, 21.267], [0.174, 0.312, 16.348], [0.844, 1.716, 18.833], [0.634, 7.687, 20.119], [0.442, 1.037, 21.28], [5.92, 2.488, 24.463], [9.694, 9.487, 23.077], [1.921, 2.353, 20.74], [0.094, 4.12, 17.22], [7.121, 2.737, 20.782], [4.774, 0.74, 24.886], [7.167, 5.996, 22.885], [5.919, 9.487, 24.466], [8.757, 2.376, 19.548], [7.878, 7.146, 18.757], [1.88, 0.57, 17.442], [0.67, 5.988, 24.459], [9.706, 4.005, 18.931], [7.21, 9.32, 20.703], [5.934, 7.269, 20.377], [3.332, 7.738, 23.354], [5.915, 5.988, 24.466], [5.905, 4.524, 20.893], [9.049, 9.384, 19.434], [8.58, 7.739, 23.368], [6.528, 6.072, 16.626], [7.165, 9.489, 22.881], [4.335, 5.813, 20.402], [4.449, 5.99, 23.066], [10.028, 4.241, 24.888], [7.509, 3.741, 16.202], [1.969, 7.741, 24.832], [4.96, 8.126, 16.198], [9.696, 5.991, 23.073], [7.512, 5.931, 20.594], [5.756, 7.482, 18.038], [0.596, 3.941, 20.422], [3.335, 4.239, 23.351], [5.121, 5.601, 18.571], [3.196, 0.831, 21.212], [1.922, 2.49, 22.868], [8.432, 4.213, 21.297], [1.969, 4.235, 24.826], [1.187, 5.819, 20.887], [3.337, 0.738, 23.352], [8.583, 4.24, 23.366], [10.029, 0.739, 24.886], [9.698, 2.491, 23.074], [0.674, 9.485, 24.458], [5.42, 9.959, 20.496], [8.586, 0.739, 23.363], [1.969, 0.736, 24.822], [9.682, 5.865, 19.816], [9.842, 0.722, 19.803], [1.919, 5.994, 22.873], [10.026, 7.736, 24.89], [7.171, 2.494, 22.879], [2.874, 7.704, 14.168], [6.474, 4.576, 17.36], [3.889, 0.738, 17.976], [10.496, 2.456, 14.814], [10.289, 10.456, 13.552], [1.066, 3.421, 15.874], [10.412, 7.693, 17.687], [2.363, 9.168, 16.604], [7.591, 4.521, 18.773], [8.298, 9.891, 15.442], [3.959, 8.187, 18.779], [4.508, 2.275, 18.36], [8.096, 1.262, 17.392], [5.766, 0.679, 15.988], [2.414, 6.007, 19.359], [5.742, 3.112, 14.194], [1.762, 4.559, 15.038], [7.788, 4.711, 13.522], [2.731, 6.674, 16.73], [5.117, 3.427, 17.161], [7.133, 10.478, 16.74], [8.046, 0.671, 21.147], [2.246, 2.277, 16.436], [3.311, 7.935, 15.822], [7.269, 3.302, 14.486], [9.55, 7.671, 19.106], [1.899, 9.734, 19.12], [9.635, 0.773, 14.876], [6.671, 9.357, 18.154]]}, "structure_after_r2SCAN": {"cell_angstrom": [10.5, 10.5, 30.0], "elements": "O O O O Si O O Si Si Si O O Si O O O O Si Si O O O O O Si Si O Si O O O O O Si Si Si O Si Si Si Si O O O O O O Si O O O O O O O O O O Si Si Si O O Si O O Si O O O Si O O O O O Hf O O Hf O O O O Hf O O O O O O O Hf O Hf O Hf O O Hf O O Hf Hf Hf Hf O Hf Hf O O Hf O O Hf O O O O O O Hf Hf O Hf O O O O O Hf Hf Hf O O Hf O Hf O O Hf O O O O V O O O V O O O O O V O O O O O O O O W O O V V V O W O", "tags": "10110100000110001001000101100101011111111000110110010101111011101001000121111222212212211111221112221112111221121212212121112112121222221221122211111111111111111111111111111", "positions_angstrom": [[2.625, 7.009, 9.792], [8.428, 9.501, 7.256], [1.209, 2.464, 9.494], [1.001, 6.246, 12.726], [6.46, 1.243, 5.78], [7.174, 6.528, 11.574], [7.334, 5.438, 5.497], [0.918, 10.482, 6.294], [5.293, 10.36, 8.025], [8.407, 6.592, 5.955], [3.147, 2.494, 5.863], [9.23, 4.981, 12.17], [6.625, 7.877, 10.816], [2.041, 4.934, 5.833], [6.105, 4.55, 7.747], [6.341, 0.931, 7.372], [5.214, 10.4, 9.616], [0.314, 2.493, 8.107], [7.405, 8.448, 7.952], [1.918, 9.935, 9.844], [0.814, 1.424, 7.017], [8.409, 8.034, 5.125], [5.873, 8.886, 7.563], [4.511, 5.113, 10.034], [0.693, 5.272, 6.701], [5.31, 10.381, 11.236], [5.658, 1.397, 11.745], [3.574, 0.929, 5.908], [9.287, 2.164, 8.5], [5.358, 2.771, 9.517], [3.861, 0.274, 7.384], [3.839, 10.022, 11.778], [2.281, 0.068, 5.396], [0.57, 9.452, 9.083], [2.185, 7.345, 12.8], [0.301, 5.076, 11.852], [5.155, 7.554, 10.225], [1.094, 6.656, 9.43], [9.07, 1.268, 9.828], [7.624, 5.044, 12.124], [2.271, 10.085, 11.417], [7.872, 6.982, 7.447], [10.147, 10.115, 5.346], [5.003, 0.852, 5.11], [7.298, 1.952, 14.448], [0.178, 7.969, 9.573], [0.218, 3.897, 7.366], [6.413, 2.386, 10.69], [1.702, 1.064, 11.807], [9.927, 5.966, 5.93], [1.153, 6.205, 7.929], [6.374, 9.227, 11.72], [7.592, 0.254, 5.12], [1.678, 8.763, 12.171], [3.555, 4.084, 7.874], [7.506, 1.332, 10.11], [3.528, 6.68, 12.13], [7.045, 3.773, 11.259], [0.869, 2.274, 11.108], [6.264, 4.364, 6.115], [3.958, 6.542, 10.555], [9.804, 10.358, 9.53], [0.456, 5.47, 10.292], [4.898, 4.13, 8.787], [9.786, 1.923, 11.127], [6.743, 2.852, 5.665], [3.355, 4.049, 6.248], [1.052, 3.635, 11.974], [0.94, 9.397, 7.498], [4.732, 4.597, 5.56], [8.635, 9.6, 5.647], [7.547, 8.347, 9.568], [3.499, 9.665, 23.349], [2.441, 3.034, 19.46], [7.486, 7.866, 21.576], [2.099, 4.635, 21.544], [1.138, 7.942, 18.547], [6.268, 0.919, 25.109], [0.97, 9.663, 23.143], [-0.272, 2.665, 24.731], [6.267, 7.921, 25.12], [5.013, 2.203, 19.571], [6.267, 4.414, 25.115], [3.824, 4.419, 25.157], [2.639, 9.623, 20.741], [3.824, 7.913, 25.16], [3.503, 2.667, 23.344], [2.383, 7.742, 21.537], [-0.495, 0.464, 16.309], [-0.01, 1.792, 19.047], [-0.197, 7.873, 20.356], [-0.497, 1.26, 21.493], [4.973, 2.666, 24.738], [8.746, 9.665, 23.352], [1.0, 2.491, 20.97], [-0.886, 4.254, 17.418], [6.18, 2.933, 21.055], [3.826, 0.918, 25.16], [6.219, 6.174, 23.16], [4.971, 9.665, 24.741], [7.844, 2.652, 19.872], [7.016, 7.354, 19.056], [1.054, 0.753, 17.623], [-0.278, 6.166, 24.734], [8.783, 4.238, 19.167], [6.306, 9.498, 21.007], [5.044, 7.46, 20.678], [2.385, 7.915, 23.628], [4.967, 6.166, 24.741], [4.987, 4.693, 21.12], [8.198, 9.55, 19.786], [7.632, 7.917, 23.642], [5.645, 6.339, 16.861], [6.217, 9.667, 23.156], [3.447, 6.012, 20.634], [3.502, 6.168, 23.341], [9.08, 4.419, 25.162], [6.582, 3.973, 16.399], [1.021, 7.919, 25.107], [4.183, 8.488, 16.519], [8.748, 6.169, 23.348], [6.62, 6.131, 20.864], [4.929, 7.71, 18.32], [-0.268, 4.117, 20.602], [2.388, 4.417, 23.626], [4.303, 5.825, 18.829], [2.275, 0.984, 21.486], [0.974, 2.668, 23.143], [7.496, 4.414, 21.574], [1.021, 4.412, 25.1], [0.337, 5.988, 21.12], [2.39, 0.916, 23.626], [7.636, 4.418, 23.64], [9.081, 0.917, 25.16], [8.75, 2.669, 23.348], [-0.274, 9.663, 24.733], [4.51, 10.107, 20.739], [7.638, 0.917, 23.638], [1.021, 0.914, 25.097], [8.815, 6.069, 20.088], [8.877, 0.95, 20.001], [0.972, 6.172, 23.147], [9.079, 7.914, 25.164], [6.223, 2.671, 23.154], [2.512, 7.708, 14.351], [5.581, 4.832, 17.58], [3.072, 0.943, 17.976], [9.706, 2.651, 14.908], [9.437, 10.666, 13.56], [0.143, 3.641, 16.08], [9.547, 7.923, 17.953], [1.544, 9.296, 16.768], [6.715, 4.766, 18.971], [7.508, 10.157, 15.693], [3.112, 8.317, 19.081], [3.683, 2.446, 18.512], [7.871, 1.129, 17.955], [5.413, 1.354, 16.648], [1.544, 6.168, 19.559], [4.947, 3.31, 14.294], [0.841, 4.824, 15.306], [7.102, 4.79, 13.644], [2.08, 6.844, 16.971], [4.18, 3.727, 17.396], [6.587, 10.722, 17.173], [7.106, 0.862, 21.405], [1.322, 2.535, 16.684], [2.606, 8.112, 16.035], [6.455, 3.491, 14.675], [8.718, 7.877, 19.401], [1.122, 9.883, 19.292], [8.876, 0.956, 14.942], [5.875, 9.582, 18.441]]}, "run_times": ["melt and quench of 2 cells with the learned potential PET-MAD, 64 runs (173 atoms): 3,516 to 6,441 s each on 4 vCPUs (AMD EPYC).", "r²SCAN relaxation, 128 runs (173 atoms): 107 to 1,546 s each on 16 vCPUs (AMD EPYC, Intel Xeon).", "HSE06 single point, 4 runs (173 atoms): 647 to 3,188 s each on 16 vCPUs (AMD EPYC, Intel Xeon)."]}